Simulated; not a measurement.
{"formula": "K2SnBr6", "space_group": "P2_1/c", "property": "band gap", "method": {"name": "HSE06, without phonons or spin–orbit coupling, but for the values that name the coupling", "program": "dft", "known_error": "In our tests on 31 oxides and halides of Zn, Cd, Ga, In, Ge, Sn or Sb, HSE06's gap was nearly always narrower than the measured one, by 0.55 eV on average."}, "notes": ["The change that spin–orbit coupling makes to the gap is from HSE06 made self-consistent with it.", "Coordinates of k are in the reciprocal axes of the conventional cell."], "structure": {"cell": {"a": 7.323, "b": 7.514, "c": 12.715, "beta": 124.64}, "sites": [["K", "4e", 0.2707, 0.0627, 0.7513], ["Sn", "2a", 0, 0, 0], ["Br", "4e", 0.1777, 0.0023, 0.2458], ["Br", "4e", 0.2286, 0.7123, 0.0296], ["Br", "4e", 0.3253, 0.2001, 0.0362]], "relaxed_in": "r²SCAN+rVV10", "starting_structure": "a calculated one from the Materials Project"}, "values": {"band_gap_eV": 2.82, "gap_type": "direct", "valence_top_at": "Γ", "conduction_bottom_at": "Γ", "least_direct_gap_eV": 2.82, "band_gap_with_spin_orbit_eV": 2.74, "least_direct_gap_with_spin_orbit_eV": 2.74}, "ground_state": {"method": "r²SCAN+rVV10", "program": "dft", "energy_above_hull_meV_per_atom": 0, "band_gap_eV": 2.14, "band_gap_with_spin_orbit_eV": 2.07, "magnetic_order": "none"}, "notes_on_the_results": {"notes": ["The valence bands are as high at the zone-boundary point k = (0.5, 0.5, −0.5), to within 0.01 eV."]}, "run_times": {"this_property": ["HSE06 single point with band energies (18 atoms, 24 k-points, bands at 5 k-points): 28 s on 32 vCPUs (AMD EPYC).", "HSE06 single point (18 atoms, 8 k-points): 12 s on 16 vCPUs (Intel Xeon).", "HSE06+SOC single point (18 atoms, 8 k-points): 90 s on 16 vCPUs (Intel Xeon).", "Together these used 42 vCPU-minutes."]}}